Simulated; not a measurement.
{"material": "amorphous La₀.₆Hf₀.₄O₁.₇ on InAlAs₂", "family": "amorphous insulators on silicon, germanium and other cubic channels", "design": {"channel": "InAlAs2", "host": "La", "guest": "Hf", "share": 0.4, "nitrogen": 0}, "what": "one periodic stack of amorphous La₀.₆Hf₀.₄O₁.₇ and InAlAs₂(001), with two interfaces", "formula": "Al24Hf20In24La30As40O97", "method": "A stack is periodic, with two abrupt interfaces on InAlAs₂(001), and has no native oxide, interlayer, hydrogen or fixed charge. Both of the channel's faces end in Al and In. The insulator has just enough extra anions to take the electrons of the faces' cut bonds. The channel is an unstrained, ordered cell of eight atoms, and not a random alloy. The insulator was melted and quenched between the faces by the learned potential PET-MAD, with every mass set to 25 u, under restraints that keep the channel whole, its back bonds free of anions, the anions apart and the film unpolarised. Then r²SCAN relaxed it for up to about eight steps at one k-point, with the channel's inner planes held, and lined up the two sides by the potentials at their atoms. The insulator's edges are medians over 6 cells of the glass alone, which PET-MAD quenched and r²SCAN relaxed. They are from PBE0 with 1/ε∞ of exact exchange, in one snapshot of PET-MAD's zero-point and 300 K vibrations. The channel's edges are HSE06's at r²SCAN's lattice, with the valence edge raised as spin–orbit coupling raises r²SCAN's. The code is our DFT code, but for the channel's lattice and spin–orbit shift and the glass's ε∞, which are VASP's.", "check_against_measurements": {"summary": "This method failed its check, against internal photoemission from one group on 12 channels and photoemission from seven groups on silicon. Between channels, a change in the insulator's conduction edge over the channel's valence edge was 0.68 eV off (root mean square), where 0.5 was allowed and predicting no change gives 0.70. A change of insulator was 0.69 eV off for electrons, against 0.64, and 0.87 for holes, against 0.92. Without silica, both were about twice as far off as predicting no change. Against internal photoemission, the conduction edges of insulators other than silica lay 0.5 eV too low on silicon, on average, and 0.5 eV too high on germanium. Barriers for holes were 0.7 eV too high on average, and Al₂O₃'s and HfO₂'s on silicon 0.9 to 2.3 eV too high. Nine of the alloy channels weren't compared, SiGe among them. The channel's gap, which the barrier for electrons subtracts, is unchecked, as are the density, the permittivity and the bonds.", "properties": {}}, "caveats": ["The potential feels no long-range field, and it sets where the ions near the interface end up, and so the interface's dipole. Melting eight pairs again in r²SCAN moved their mean barriers by up to 0.7 eV, and the standard errors leave that out.", "A stack has a gap if r²SCAN gives it over 0.3 eV at its one k-point. The others are averaged in, and the mean is unsound if they are the majority.", "By our own rule, a cell is partly crystallised if its cations' strongest Bragg peak is over half a perfect crystal's. Glassy ones have 0.15 to 0.4 of it, and some lie between.", "The hybrid's gaps of these glasses can miss those of real films by about 2 eV either way. Silica's is 9.9 eV against a measured 8.9 (Afanas'ev and Stesmans, 2000)."], "this_stack": {"electron_barrier_ev": 1.994, "hole_barrier_ev": 2.314, "r2scan_gap_at_one_k_point_ev": 1.964}, "mean_of_all_stacks": {"electron_barrier_ev": 2.003, "hole_barrier_ev": 2.304, "percent_with_a_gap": 100.0}, "partly_crystallised": false, "strongest_bragg_peak_of_the_cations": 0.199, "mean_atom_of_the_channel_faces": {"bonds_to_insulator_anions": 2.062, "bonds_to_insulator_cations": 0.0, "bonds_along_the_face": 0.0, "share_with_under_four_bonds": 0.0}, "largest_force_left_ev_angstrom": 0.203, "quench_ps": 13.8, "structure_from_learned_potential": {"lattice_angstrom": [[11.771, 0.0, 0.0], [0.0, 11.771, 0.0], [0.0, 0.0, 33.461]], "sites_fractional": [["Al", 0.0212, 0.0055, 0.4368], ["In", 0.2286, 0.2148, 0.4297], ["Al", 0.9956, 0.4939, 0.4484], ["In", 0.2826, 0.8058, 0.4395], ["Al", 0.5129, 0.9886, 0.435], ["In", 0.7727, 0.2914, 0.4414], ["Al", 0.5196, 0.5208, 0.4508], ["In", 0.732, 0.7337, 0.442], ["As", 0.1107, 0.3776, 0.3979], ["As", 0.3972, 0.1208, 0.3926], ["As", 0.1175, 0.8727, 0.3928], ["As", 0.3878, 0.6311, 0.4033], ["As", 0.6096, 0.3839, 0.3996], ["As", 0.8824, 0.1298, 0.3996], ["As", 0.6229, 0.8652, 0.3922], ["As", 0.8909, 0.6261, 0.4013], ["Al", 0.9987, 0.2516, 0.3527], ["In", 0.2534, 0.0018, 0.3496], ["Al", 0.9975, 0.7451, 0.3521], ["In", 0.2522, 0.5039, 0.355], ["Al", 0.5049, 0.2549, 0.3516], ["In", 0.7536, 0.004, 0.352], ["Al", 0.4972, 0.7456, 0.3521], ["In", 0.7526, 0.5039, 0.3538], ["As", 0.1142, 0.125, 0.3078], ["As", 0.3858, 0.375, 0.3078], ["As", 0.1142, 0.625, 0.3078], ["As", 0.3858, 0.875, 0.3078], ["As", 0.6142, 0.125, 0.3078], ["As", 0.8858, 0.375, 0.3078], ["As", 0.6142, 0.625, 0.3078], ["As", 0.8858, 0.875, 0.3078], ["Al", 0.0, 0.0, 0.2638], ["In", 0.25, 0.25, 0.2638], ["Al", 0.0, 0.5, 0.2638], ["In", 0.25, 0.75, 0.2638], ["Al", 0.5, 0.0, 0.2638], ["In", 0.75, 0.25, 0.2638], ["Al", 0.5, 0.5, 0.2638], ["In", 0.75, 0.75, 0.2638], ["As", 0.1142, 0.375, 0.2199], ["As", 0.3858, 0.125, 0.2199], ["As", 0.1142, 0.875, 0.2199], ["As", 0.3858, 0.625, 0.2199], ["As", 0.6142, 0.375, 0.2199], ["As", 0.8858, 0.125, 0.2199], ["As", 0.6142, 0.875, 0.2199], ["As", 0.8858, 0.625, 0.2199], ["Al", 0.0, 0.25, 0.1759], ["In", 0.25, 0.0, 0.1759], ["Al", 0.0, 0.75, 0.1759], ["In", 0.25, 0.5, 0.1759], ["Al", 0.5, 0.25, 0.1759], ["In", 0.75, 0.0, 0.1759], ["Al", 0.5, 0.75, 0.1759], ["In", 0.75, 0.5, 0.1759], ["As", 0.1142, 0.125, 0.1319], ["As", 0.3858, 0.375, 0.1319], ["As", 0.1142, 0.625, 0.1319], ["As", 0.3858, 0.875, 0.1319], ["As", 0.6142, 0.125, 0.1319], ["As", 0.8858, 0.375, 0.1319], ["As", 0.6142, 0.625, 0.1319], ["As", 0.8858, 0.875, 0.1319], ["Al", 0.0056, 0.9967, 0.087], ["In", 0.2543, 0.2443, 0.0881], ["Al", 0.0021, 0.4968, 0.0878], ["In", 0.2535, 0.7499, 0.0865], ["Al", 0.502, 0.9997, 0.087], ["In", 0.7537, 0.2481, 0.0862], ["Al", 0.5073, 0.4961, 0.089], ["In", 0.7547, 0.7434, 0.0856], ["As", 0.1136, 0.3678, 0.0438], ["As", 0.3963, 0.1303, 0.0421], ["As", 0.122, 0.8757, 0.0395], ["As", 0.4022, 0.6264, 0.0443], ["As", 0.6272, 0.3853, 0.044], ["As", 0.8988, 0.1247, 0.0411], ["As", 0.6163, 0.8756, 0.0407], ["As", 0.8949, 0.6156, 0.0409], ["Al", 0.0238, 0.2357, 0.9934], ["In", 0.2411, 0.0279, 0.9989], ["Al", 0.999, 0.7507, 0.9962], ["In", 0.2828, 0.4691, 0.0112], ["Al", 0.5087, 0.2726, 0.9983], ["In", 0.7901, 0.9694, 0.0022], ["Al", 0.533, 0.7241, 0.9951], ["In", 0.7459, 0.5158, 0.9921], ["O", 0.7887, 0.1092, 0.8552], ["La", 0.9669, 0.027, 0.8297], ["O", 0.312, 0.2628, 0.4804], ["La", 0.6078, 0.8662, 0.6464], ["O", 0.3995, 0.3373, 0.739], ["O", 0.5962, 0.0666, 0.467], ["O", 0.1219, 0.0438, 0.8656], ["O", 0.6006, 0.9282, 0.8084], ["O", 0.1445, 0.0092, 0.7765], ["O", 0.3207, 0.3111, 0.5628], ["La", 0.1437, 0.9404, 0.6362], ["La", 0.4924, 0.7979, 0.7652], ["La", 0.4997, 0.2318, 0.4964], ["O", 0.9523, 0.3043, 0.9557], ["O", 0.2212, 0.2051, 0.728], ["O", 0.2023, 0.8613, 0.7111], ["O", 0.7047, 0.7065, 0.6732], ["O", 0.5772, 0.1806, 0.9662], ["O", 0.1347, 0.1545, 0.9747], ["O", 0.7159, 0.2452, 0.4984], ["Hf", 0.7342, 0.2959, 0.7083], ["La", 0.3933, 0.122, 0.6073], ["La", 0.5688, 0.5725, 0.6726], ["La", 0.5168, 0.9896, 0.9465], ["O", 0.6051, 0.9063, 0.7162], ["O", 0.1123, 0.3261, 0.8762], ["O", 0.654, 0.3066, 0.8746], ["O", 0.2146, 0.6821, 0.5561], ["La", 0.0068, 0.195, 0.725], ["Hf", 0.3944, 0.4468, 0.9221], ["O", 0.2352, 0.4983, 0.732], ["O", 0.4152, 0.9083, 0.4621], ["Hf", 0.8908, 0.8266, 0.6026], ["O", 0.1676, 0.118, 0.5918], ["O", 0.5836, 0.0537, 0.6181], ["O", 0.7502, 0.2282, 0.5908], ["La", 0.7815, 0.764, 0.9245], ["La", 0.0292, 0.4866, 0.9291], ["La", 0.5784, 0.077, 0.7504], ["La", 0.2821, 0.2614, 0.7931], ["O", 0.7474, 0.2049, 0.7585], ["O", 0.7321, 0.7777, 0.5879], ["O", 0.3862, 0.0219, 0.757], ["O", 0.6225, 0.6133, 0.4684], ["O", 0.9424, 0.5157, 0.7921], ["O", 0.4276, 0.5696, 0.5817], ["O", 0.9336, 0.2369, 0.8097], ["La", 0.2104, 0.1737, 0.9075], ["La", 0.0642, 0.7501, 0.5162], ["La", 0.5094, 0.4707, 0.7778], ["La", 0.7768, 0.015, 0.497], ["O", 0.5601, 0.0792, 0.8862], ["La", 0.5164, 0.6854, 0.8763], ["O", 0.7455, 0.8095, 0.4982], ["O", 0.4265, 0.3566, 0.8245], ["O", 0.7172, 0.3931, 0.948], ["O", 0.2472, 0.5111, 0.9515], ["Hf", 0.3619, 0.7328, 0.5894], ["O", 0.9455, 0.8558, 0.7688], ["O", 0.3154, 0.0098, 0.942], ["Hf", 0.1175, 0.8354, 0.7656], ["La", 0.7536, 0.2061, 0.931], ["O", 0.3372, 0.5795, 0.888], ["O", 0.711, 0.4218, 0.8016], ["O", 0.2233, 0.8672, 0.4994], ["O", 0.7187, 0.4805, 0.5612], ["O", 0.8874, 0.8338, 0.979], ["O", 0.7261, 0.415, 0.6525], ["O", 0.0873, 0.3656, 0.6997], ["O", 0.9755, 0.8057, 0.6521], ["O", 0.9909, 0.3402, 0.6025], ["Hf", 0.7348, 0.1177, 0.6368], ["O", 0.8455, 0.5659, 0.9306], ["Hf", 0.7971, 0.5118, 0.7586], ["O", 0.4616, 0.7361, 0.6388], ["O", 0.7349, 0.005, 0.9443], ["O", 0.5942, 0.1853, 0.8117], ["O", 0.8812, 0.374, 0.7281], ["O", 0.0736, 0.6863, 0.9576], ["Hf", 0.6763, 0.9716, 0.8582], ["O", 0.9147, 0.579, 0.7146], ["O", 0.0518, 0.5521, 0.8616], ["O", 0.3115, 0.7944, 0.8739], ["Hf", 0.2726, 0.3593, 0.6983], ["O", 0.0076, 0.9043, 0.5686], ["O", 0.6559, 0.4514, 0.7252], ["O", 0.3184, 0.029, 0.6638], ["O", 0.6368, 0.1716, 0.6848], ["O", 0.3652, 0.4868, 0.6642], ["O", 0.2704, 0.2954, 0.6399], ["O", 0.4706, 0.7871, 0.543], ["O", 0.8304, 0.8761, 0.8584], ["Hf", 0.3643, 0.4292, 0.6066], ["O", 0.1229, 0.0964, 0.4562], ["O", 0.4452, 0.7763, 0.9575], ["La", 0.2535, 0.427, 0.5089], ["Hf", 0.6687, 0.3708, 0.6001], ["La", 0.2691, 0.6653, 0.6968], ["Hf", 0.2517, 0.033, 0.7191], ["La", 0.0896, 0.0667, 0.5264], ["O", 0.9088, 0.1252, 0.5278], ["O", 0.0957, 0.5668, 0.6606], ["O", 0.6528, 0.6636, 0.9733], ["O", 0.4641, 0.644, 0.812], ["O", 0.9768, 0.6749, 0.5788], ["O", 0.719, 0.6329, 0.8693], ["O", 0.7672, 0.6741, 0.7702], ["O", 0.0992, 0.2861, 0.5323], ["La", 0.2372, 0.6473, 0.8303], ["La", 0.2804, 0.9533, 0.8339], ["O", 0.4158, 0.3774, 0.9796], ["O", 0.1087, 0.664, 0.7532], ["O", 0.4264, 0.0769, 0.5355], ["O", 0.3822, 0.2922, 0.9026], ["O", 0.508, 0.3331, 0.6077], ["La", 0.8877, 0.3153, 0.5355], ["Hf", 0.1199, 0.6215, 0.6055], ["O", 0.3482, 0.1387, 0.8447], ["O", 0.0874, 0.0534, 0.6898], ["O", 0.0946, 0.7976, 0.8261], ["O", 0.3163, 0.9084, 0.5813], ["O", 0.9621, 0.9377, 0.478], ["O", 0.1943, 0.4714, 0.588], ["Hf", 0.4975, 0.2271, 0.8596], ["Hf", 0.0082, 0.3899, 0.8354], ["La", 0.856, 0.7689, 0.7108], ["O", 0.1174, 0.3836, 0.7869], ["O", 0.8055, 0.9653, 0.6327], ["Hf", 0.7555, 0.2606, 0.8209], ["O", 0.0821, 0.5647, 0.4825], ["Hf", 0.7242, 0.4728, 0.8942], ["O", 0.5475, 0.5046, 0.9057], ["Hf", 0.1485, 0.2885, 0.5902], ["La", 0.9361, 0.4411, 0.658], ["La", 0.6462, 0.6711, 0.5392], ["O", 0.2266, 0.7368, 0.6308], ["Hf", 0.0624, 0.4989, 0.7434], ["O", 0.6134, 0.8548, 0.8971], ["Hf", 0.3776, 0.9194, 0.5243], ["La", 0.9037, 0.7098, 0.8238], ["O", 0.8569, 0.3845, 0.8672], ["O", 0.8533, 0.2134, 0.6732], ["La", 0.2627, 0.7257, 0.9366], ["O", 0.4666, 0.6373, 0.7254], ["O", 0.4515, 0.444, 0.4874], ["O", 0.8981, 0.3978, 0.468], ["O", 0.2913, 0.7995, 0.7853]]}, "structure_after_r2scan": {"lattice_angstrom": [[11.771, 0.0, 0.0], [0.0, 11.771, 0.0], [0.0, 0.0, 33.461]], "sites_fractional": [["Al", 0.012, 0.0042, 0.4349], ["In", 0.2192, 0.2128, 0.4301], ["Al", 0.9846, 0.4899, 0.4469], ["In", 0.2706, 0.8053, 0.4403], ["Al", 0.5036, 0.9871, 0.4363], ["In", 0.7573, 0.2897, 0.4408], ["Al", 0.5064, 0.5187, 0.4496], ["In", 0.7244, 0.7247, 0.442], ["As", 0.1054, 0.3765, 0.3973], ["As", 0.3916, 0.1219, 0.3937], ["As", 0.1125, 0.8723, 0.3917], ["As", 0.3799, 0.6349, 0.4029], ["As", 0.6006, 0.385, 0.3978], ["As", 0.8753, 0.1326, 0.399], ["As", 0.6185, 0.8648, 0.3938], ["As", 0.8856, 0.6256, 0.4001], ["Al", 0.9959, 0.25, 0.3526], ["In", 0.2518, 0.0002, 0.3498], ["Al", 0.9954, 0.744, 0.3515], ["In", 0.2501, 0.5024, 0.3552], ["Al", 0.5012, 0.2523, 0.3515], ["In", 0.7506, 0.0016, 0.3524], ["Al", 0.4956, 0.7457, 0.3524], ["In", 0.7493, 0.501, 0.3536], ["As", 0.1142, 0.125, 0.3078], ["As", 0.3858, 0.375, 0.3078], ["As", 0.1142, 0.625, 0.3078], ["As", 0.3858, 0.875, 0.3078], ["As", 0.6142, 0.125, 0.3078], ["As", 0.8858, 0.375, 0.3078], ["As", 0.6142, 0.625, 0.3078], ["As", 0.8858, 0.875, 0.3078], ["Al", 0.0, 0.0, 0.2638], ["In", 0.25, 0.25, 0.2638], ["Al", 0.0, 0.5, 0.2638], ["In", 0.25, 0.75, 0.2638], ["Al", 0.5, 0.0, 0.2638], ["In", 0.75, 0.25, 0.2638], ["Al", 0.5, 0.5, 0.2638], ["In", 0.75, 0.75, 0.2638], ["As", 0.1142, 0.375, 0.2199], ["As", 0.3858, 0.125, 0.2199], ["As", 0.1142, 0.875, 0.2199], ["As", 0.3858, 0.625, 0.2199], ["As", 0.6142, 0.375, 0.2199], ["As", 0.8858, 0.125, 0.2199], ["As", 0.6142, 0.875, 0.2199], ["As", 0.8858, 0.625, 0.2199], ["Al", 0.0, 0.25, 0.1759], ["In", 0.25, 0.0, 0.1759], ["Al", 0.0, 0.75, 0.1759], ["In", 0.25, 0.5, 0.1759], ["Al", 0.5, 0.25, 0.1759], ["In", 0.75, 0.0, 0.1759], ["Al", 0.5, 0.75, 0.1759], ["In", 0.75, 0.5, 0.1759], ["As", 0.1142, 0.125, 0.1319], ["As", 0.3858, 0.375, 0.1319], ["As", 0.1142, 0.625, 0.1319], ["As", 0.3858, 0.875, 0.1319], ["As", 0.6142, 0.125, 0.1319], ["As", 0.8858, 0.375, 0.1319], ["As", 0.6142, 0.625, 0.1319], ["As", 0.8858, 0.875, 0.1319], ["Al", 0.0014, 0.0006, 0.0866], ["In", 0.254, 0.2445, 0.0895], ["Al", 0.9991, 0.4998, 0.088], ["In", 0.2512, 0.751, 0.087], ["Al", 0.5008, 0.0001, 0.0871], ["In", 0.7513, 0.2505, 0.0857], ["Al", 0.5062, 0.4969, 0.0884], ["In", 0.7535, 0.7437, 0.0854], ["As", 0.1108, 0.3662, 0.0476], ["As", 0.3923, 0.1311, 0.0431], ["As", 0.1139, 0.8743, 0.0414], ["As", 0.3963, 0.6258, 0.045], ["As", 0.6267, 0.3882, 0.043], ["As", 0.8956, 0.13, 0.0399], ["As", 0.6106, 0.8727, 0.0419], ["As", 0.8914, 0.6162, 0.0403], ["Al", 0.0296, 0.245, 0.994], ["In", 0.2329, 0.0261, 0.0023], ["Al", 0.9898, 0.7561, 0.9961], ["In", 0.2717, 0.4713, 0.0123], ["Al", 0.4991, 0.277, 0.9999], ["In", 0.781, 0.9714, 0.0036], ["Al", 0.526, 0.7203, 0.9959], ["In", 0.7459, 0.5178, 0.989], ["O", 0.7668, 0.115, 0.8574], ["La", 0.9411, 0.0281, 0.8302], ["O", 0.2933, 0.2637, 0.4816], ["La", 0.5723, 0.8736, 0.6472], ["O", 0.3647, 0.3347, 0.7374], ["O", 0.5885, 0.0626, 0.4686], ["O", 0.0962, 0.0448, 0.8677], ["O", 0.5576, 0.9245, 0.8084], ["O", 0.105, 0.0142, 0.7768], ["O", 0.2899, 0.3104, 0.5639], ["La", 0.1127, 0.9461, 0.6362], ["La", 0.4677, 0.7903, 0.7651], ["La", 0.4849, 0.2323, 0.496], ["O", 0.9829, 0.3227, 0.9539], ["O", 0.179, 0.2133, 0.7275], ["O", 0.1697, 0.8692, 0.7108], ["O", 0.6688, 0.7176, 0.6762], ["O", 0.5594, 0.1797, 0.9679], ["O", 0.1341, 0.1528, 0.9766], ["O", 0.6873, 0.2663, 0.4972], ["Hf", 0.6956, 0.2976, 0.7063], ["La", 0.363, 0.1273, 0.6062], ["La", 0.5366, 0.5774, 0.6712], ["La", 0.5016, 0.9848, 0.9482], ["O", 0.5455, 0.9163, 0.7163], ["O", 0.0994, 0.3127, 0.8647], ["O", 0.6253, 0.3117, 0.874], ["O", 0.1886, 0.684, 0.5552], ["La", 0.9705, 0.2045, 0.7278], ["Hf", 0.3779, 0.4555, 0.9244], ["O", 0.2029, 0.5051, 0.7317], ["O", 0.4036, 0.9078, 0.4628], ["Hf", 0.8597, 0.829, 0.5999], ["O", 0.1358, 0.1197, 0.5916], ["O", 0.5518, 0.0574, 0.6167], ["O", 0.7206, 0.2307, 0.5894], ["La", 0.7619, 0.776, 0.924], ["La", 0.0262, 0.5034, 0.9282], ["La", 0.5332, 0.0843, 0.7507], ["La", 0.2479, 0.2522, 0.7935], ["O", 0.7003, 0.2124, 0.758], ["O", 0.7014, 0.7741, 0.5881], ["O", 0.3356, 0.0623, 0.7625], ["O", 0.6104, 0.6095, 0.4677], ["O", 0.9101, 0.5183, 0.791], ["O", 0.4015, 0.571, 0.5831], ["O", 0.9001, 0.2333, 0.8049], ["La", 0.1818, 0.1846, 0.9061], ["La", 0.039, 0.7515, 0.514], ["La", 0.4729, 0.4691, 0.7748], ["La", 0.7657, 0.9969, 0.4959], ["O", 0.5441, 0.0879, 0.8915], ["La", 0.4967, 0.6891, 0.8754], ["O", 0.744, 0.7952, 0.4991], ["O", 0.4052, 0.341, 0.8205], ["O", 0.7127, 0.3896, 0.9463], ["O", 0.2262, 0.4997, 0.9534], ["Hf", 0.3335, 0.7349, 0.5889], ["O", 0.9127, 0.8579, 0.7674], ["O", 0.2948, 0.9714, 0.9467], ["Hf", 0.0857, 0.8392, 0.7653], ["La", 0.719, 0.1986, 0.927], ["O", 0.317, 0.5892, 0.8911], ["O", 0.676, 0.4218, 0.8012], ["O", 0.2051, 0.8678, 0.4986], ["O", 0.6909, 0.4822, 0.561], ["O", 0.8784, 0.8387, 0.9786], ["O", 0.6891, 0.4174, 0.651], ["O", 0.051, 0.3734, 0.6985], ["O", 0.9453, 0.811, 0.6492], ["O", 0.9601, 0.3443, 0.6003], ["Hf", 0.7041, 0.1202, 0.6353], ["O", 0.831, 0.5712, 0.9304], ["Hf", 0.7621, 0.5103, 0.7584], ["O", 0.4289, 0.7406, 0.6393], ["O", 0.7165, 0.9973, 0.9466], ["O", 0.5757, 0.1582, 0.8176], ["O", 0.842, 0.3731, 0.7276], ["O", 0.0678, 0.6977, 0.9571], ["Hf", 0.6435, 0.9831, 0.8547], ["O", 0.8796, 0.5758, 0.7131], ["O", 0.0378, 0.5444, 0.8585], ["O", 0.2972, 0.8045, 0.8716], ["Hf", 0.2371, 0.364, 0.6983], ["O", 0.9716, 0.9099, 0.5651], ["O", 0.6211, 0.4544, 0.7241], ["O", 0.2851, 0.038, 0.6647], ["O", 0.6028, 0.1698, 0.6835], ["O", 0.3328, 0.4899, 0.6642], ["O", 0.2368, 0.2996, 0.6401], ["O", 0.4471, 0.7874, 0.5437], ["O", 0.7981, 0.8847, 0.8551], ["Hf", 0.3333, 0.4311, 0.6072], ["O", 0.1123, 0.0942, 0.4555], ["O", 0.4404, 0.7718, 0.9575], ["La", 0.232, 0.4279, 0.5086], ["Hf", 0.6365, 0.3711, 0.5984], ["La", 0.2378, 0.6718, 0.6962], ["Hf", 0.2124, 0.0431, 0.7185], ["La", 0.0666, 0.0705, 0.5256], ["O", 0.8833, 0.1261, 0.5236], ["O", 0.0607, 0.5704, 0.6586], ["O", 0.6484, 0.6665, 0.9744], ["O", 0.431, 0.6374, 0.8127], ["O", 0.949, 0.6791, 0.5765], ["O", 0.7057, 0.6385, 0.8689], ["O", 0.7325, 0.6737, 0.7692], ["O", 0.0722, 0.2862, 0.5316], ["La", 0.2158, 0.6534, 0.8321], ["La", 0.2525, 0.9598, 0.8315], ["O", 0.4094, 0.3845, 0.9815], ["O", 0.0706, 0.6727, 0.749], ["O", 0.4031, 0.0789, 0.5352], ["O", 0.3614, 0.3036, 0.9031], ["O", 0.4766, 0.3335, 0.6071], ["La", 0.8611, 0.3172, 0.534], ["Hf", 0.0904, 0.6242, 0.604], ["O", 0.3219, 0.1374, 0.8503], ["O", 0.053, 0.0587, 0.6902], ["O", 0.0666, 0.8011, 0.8254], ["O", 0.2905, 0.9115, 0.5808], ["O", 0.9504, 0.9325, 0.4749], ["O", 0.1659, 0.4741, 0.5873], ["Hf", 0.4706, 0.2284, 0.8606], ["Hf", 0.9817, 0.3912, 0.832], ["La", 0.8338, 0.765, 0.7091], ["O", 0.0811, 0.3795, 0.782], ["O", 0.7725, 0.9677, 0.6306], ["Hf", 0.7261, 0.2602, 0.8198], ["O", 0.0677, 0.5612, 0.4819], ["Hf", 0.7077, 0.4757, 0.8935], ["O", 0.5332, 0.5124, 0.9072], ["Hf", 0.1184, 0.2911, 0.5896], ["La", 0.9022, 0.4395, 0.6568], ["La", 0.6214, 0.667, 0.5388], ["O", 0.1959, 0.7393, 0.6298], ["Hf", 0.0299, 0.5053, 0.7418], ["O", 0.5902, 0.8638, 0.8951], ["Hf", 0.3568, 0.9212, 0.5244], ["La", 0.8664, 0.7142, 0.8214], ["O", 0.83, 0.3827, 0.863], ["O", 0.8177, 0.2164, 0.6721], ["La", 0.2515, 0.7666, 0.9373], ["O", 0.4331, 0.6345, 0.7248], ["O", 0.4339, 0.445, 0.486], ["O", 0.8836, 0.3969, 0.4661], ["O", 0.2636, 0.8032, 0.7826]]}, "definitions": "The barrier for holes is the channel's valence edge less the insulator's, and that for electrons is the insulator's conduction edge less the channel's. By our own rule, the glass's valence edge passes over one filled level for every 20 anions, which in oxides usually puts it 0.2 to 0.7 eV under the highest, and with nitrogen can put it further. Its conduction edge passes over up to as many empty levels that are spread over fewer than ten atoms.", "run_times": ["r²SCAN and HSE06 on the channel's crystal in our DFT code (8 atoms): 322 s on 16 vCPUs (Intel Xeon).", "melt, quench and vibrations of the glass with PET-MAD, 6 runs (100 atoms): 1,805 to 3,463 s each on 4 vCPUs (AMD EPYC).", "r²SCAN relaxation of the glass in our DFT code, 6 runs (100 atoms): 272 to 474 s each on 16 vCPUs (AMD EPYC, Intel Xeon).", "levels of the glass in our DFT code, once with HSE06 and twice with dielectric-dependent PBE0, 6 runs (100 atoms): 453 to 999 s each on 16 vCPUs (AMD EPYC, Intel Xeon).", "melt and quench of the insulator on the channel with PET-MAD, 10 runs (235 atoms): 519 to 1,931 s each on 16 vCPUs (AMD EPYC, Intel Xeon).", "r²SCAN relaxation of the stack in our DFT code, 10 runs (235 atoms): 306 to 987 s each on 16 vCPUs (AMD EPYC, Intel Xeon)."]}